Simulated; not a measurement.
{"formula": "ErAsSe", "space_group": "Pnma", "property": "band gap", "method": {"name": "HSE06, without phonons or spin–orbit coupling", "program": "our DFT code", "known_error": "In our tests HSE06 closed several narrow gaps, of up to 0.3 eV, and an optical one of 0.75 eV. A zero can also be false where the real crystal has a lower symmetry."}, "notes": ["The calculation keeps the crystal's symmetry, so it could miss a gap that needs orbitals or charges to order, or atoms to pair.", "The remaining notes are on the crystal's structure and ground state.", "Er is calculated as trivalent, with its 4f electrons held in the core, so their moment and levels are left out. Its PAW file is pslibrary's, regenerated with an added f projector that was set by agreement with VASP."], "caution": "The crystal's structure or ground state is in some doubt; see the notes after the results.", "values": {"band_gap_eV": 0.0}, "structure": {"cell": {"a": 17.328, "b": 3.862, "c": 3.896}, "sites": [["Er", "4c", 0.1397, 0.25, 0.2353], ["As", "4c", 0.0016, 0.25, 0.7154], ["Se", "4c", 0.3124, 0.25, 0.2376]], "relaxed_in": "r²SCAN", "starting_structure": "a calculated one from the Materials Project"}, "ground_state": {"method": "r²SCAN", "program": "our DFT code", "energy_above_hull_meV_per_atom": 0, "band_gap_eV": 0.0, "magnetic_order_without_4f_moments": "none"}, "notes_on_the_results": {"notes": ["The bands touch, cross or nearly do, so any gap is under 0.05 eV.", "The band edges aren't followed once the gap has closed, so how far the bands overlap or have crossed is unknown.", "The remaining notes are on the crystal's structure and ground state.", "The ground state's bands, in r²SCAN, touch or overlap only slightly, and that functional can close a real gap."]}, "run_times": {"this_property": ["Our DFT code, HSE06 single point with band energies (12 atoms, 70 k-points, bands at 10 k-points): 7.4 min on 16 vCPUs (AMD EPYC)."]}}